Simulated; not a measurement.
{"formula": "Sc5Tl6", "space_group": "Immm", "property": "electric field gradients and quadrupole couplings", "method": {"name": "r²SCAN", "program": "dft", "known_error": "In our tests on 74 crystals, none a known magnet or with a U, 83 quadrupole couplings lay typically 10% from the measured ones, but small ones can be far off, and in four salts with nearly degenerate d orbitals Fe's Mössbauer splittings were mostly 1.6 to 3 times too large."}, "notes": ["The gradients are for atoms at rest. Vzz is the tensor's principal value of largest size. A coupling is the size of eQVzz/h, for the isotope's tabulated quadrupole moment Q (Stone, IAEA, INDC(NDS)-0833, 2021). A site's number counts its element's sites in the structure's order.", "Spin–orbit coupling is left out, which can move the gradients at and beside Tl. In our tests it moved some heavy elements' by next to nothing, and Bi's in Bi₂Se₃ by over half.", "We haven't compared a gradient at Tl1 and Tl2 with measurement, so the known error doesn't cover it.", "The gradients are those of the magnetic state, whose order, uneven filling of the orbitals or slight distortion can give a site a gradient or an asymmetry that the structure's symmetry forbids. Where it makes a site's atoms differ, the largest is given. An NQR line leaves out the hyperfine field of that order, which would split it."], "caution": "Some of these results are doubtful; see the notes after them.", "values": {"sites": {"Sc1": {"Vzz_1e21_V_per_m2": 2.81, "asymmetry": 0.63, "Vzz_axis": "along b", "isotope": "45Sc", "quadrupole_coupling_size_MHz": 14.9, "highest_NQR_line_MHz": 3.07}, "Sc2": {"Vzz_1e21_V_per_m2": -1.16, "asymmetry": 0.6, "Vzz_axis": "along b", "isotope": "45Sc", "quadrupole_coupling_size_MHz": 6.14, "highest_NQR_line_MHz": 1.27}, "Sc3": {"Vzz_1e21_V_per_m2": -0.85, "asymmetry": 0.3, "Vzz_axis": "along b", "isotope": "45Sc", "quadrupole_coupling_size_MHz": 4.53, "highest_NQR_line_MHz": 0.961}, "Tl1": {"Vzz_1e21_V_per_m2": 24.8, "asymmetry": 0.3}, "Tl2": {"Vzz_1e21_V_per_m2": 18.1, "asymmetry": 0.35}}}, "structure": {"cell": {"a": 5.035, "b": 7.004, "c": 15.194}, "sites": [["Sc", "2a", 0, 0, 0], ["Sc", "4i", 0, 0, 0.3304], ["Sc", "4j", 0.5, 0, 0.1599], ["Tl", "4h", 0, 0.2255, 0.5], ["Tl", "8l", 0, 0.2597, 0.1618]], "relaxed_in": "r²SCAN", "starting_structure": "a calculated one from the Alexandria database"}, "ground_state": {"method": "r²SCAN", "program": "dft", "energy_above_hull_meV_per_atom": 41, "magnetic_order": "antiferromagnetic", "kind_of_order_is_decided_in_this_method": false}, "notes_on_the_results": {"notes": ["At Tl1 and Tl2, a coarser mesh of k-points may change the gradient by up to a quarter, or by 0.04 × 10²¹ V/m² where it is small.", "The remaining notes are on the crystal's structure and ground state.", "The magnetic order is undecided, since the lowest states are too close to rank with confidence. DFT often gives a metal weak moments that the real one lacks, so this one's may not be real."]}, "run_times": {"this_property": ["r²SCAN single point with electric field gradients, 2 runs (22 atoms, spin-polarised): 70 s (180 k-points) and 1.9 min (378 k-points) on 16 vCPUs (Intel Xeon)."]}}